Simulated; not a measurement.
{"formula": "Zr2AuIn", "space_group": "I4/mmm", "property": "Bader charges", "method": {"name": "r²SCAN, with Bader's analysis of the density", "program": "our DFT code", "known_error": "In our tests on over 100 crystals, our DFT code's and VASP's mean charges of an element differed by 0.01 e in the median, and by about 0.3 e at most, in perchlorates, where our DFT code's match a calculation with all the electrons."}, "notes": ["A Bader charge is not an oxidation state: in a salt it's usually smaller, and in an alloy it also counts how the atoms share the space.", "Our own script averages the atoms' charges, and gives any maximum of the density on a bond between two like atoms of a non-metal or metalloid to those atoms.", "Electrons between the atoms, as in an electride, count as an atom's unless the density has a maximum there.", "The values leave out spin–orbit coupling."], "caution": "The crystal's structure or ground state is in some doubt; see the notes after the results.", "values": {"mean_charges_e": {"Zr": 1.14, "Au": -1.66, "In": -0.62}, "mean_basin_volumes_Å3": {"Zr": 16.6, "Au": 26.5, "In": 22.9}}, "structure": {"cell": {"a": 4.375, "c": 8.621}, "sites": [["Zr", "4d", 0, 0.5, 0.25], ["Au", "2a", 0, 0, 0], ["In", "2b", 0, 0, 0.5]], "relaxed_in": "r²SCAN", "starting_structure": "a calculated one from the Alexandria database"}, "ground_state": {"method": "r²SCAN", "program": "our DFT code", "energy_above_hull_meV_per_atom": 43, "magnetic_order": "antiferromagnetic"}, "notes_on_the_results": {"notes": ["The remaining notes are on the crystal's structure and ground state.", "Another structure of this formula, one from Alexandria in space group P4/mmm, lies 18 meV per atom below the crystal.", "Only some starts reach its moments, and DFT often gives such a metal moments that the real one lacks, so this one's may not be real.", "In its magnetic order, a distortion shifts atoms by up to 0.01 Å, which is averaged out in the structure that is given."]}, "run_times": {"this_property": ["Our DFT code, r²SCAN single point with Bader charges (8 atoms, 1,600 k-points, spin-polarised): 2.1 min on 16 vCPUs (Intel Xeon)."]}}